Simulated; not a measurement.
{"formula": "LaYMgZn", "space_group": "F-43m", "property": "relaxed structure and formation energy", "method": {"name": "r²SCAN", "program": "dft", "known_error": "On alloys and other crystals with few anions or none in our tests, it missed measured formation enthalpies by 0.05 eV per atom and volumes by 1.5% on average. Its competing phases and elements may have used any of our builds. Put on one zero, their energies agreed within 0.13 meV per atom in nine of ten, but about one magnetic run in fifty ended in another state."}, "notes": ["A learned potential took the relaxation's first steps, and DFT finished it. No distortion of lower symmetry was looked for, except any that an order of spins or orbitals brings, so the crystal may be unstable against one.", "The hull is built from a list of measured and predicted phases of these elements, in the same method. Most of those were relaxed by a learned potential and then loosely by DFT, which in a few left the potential's cell as it was.", "In our tests the cohesive energies of 22 transition metals missed by 0.4 eV per atom on average, and a compound carries its elements' errors in proportion.", "The states at the Fermi level are averaged over about 0.1 eV.", "Our list of phases has no other structure of this formula, so none was compared."], "structure": {"cell": {"a": 7.545}, "sites": [["La", "4a", 0, 0, 0], ["Y", "4b", 0.5, 0.5, 0.5], ["Mg", "4c", 0.25, 0.25, 0.25], ["Zn", "4d", 0.75, 0.75, 0.75]], "relaxed_in": "r²SCAN", "before_relaxation": {"source": "a calculated one from the Alexandria database", "space_group": "F-43m", "cell": {"a": 7.548}, "sites": [["La", "4a", 0, 0, 0], ["Y", "4b", 0.5, 0.5, 0.5], ["Mg", "4c", 0.25, 0.25, 0.25], ["Zn", "4d", 0.75, 0.75, 0.75]]}}, "values": {"formation_energy_eV_per_atom": -0.182, "energy_above_hull_meV_per_atom": 73, "cohesive_energy_eV_per_atom": 2.99, "band_gap_eV": 0.0, "states_at_fermi_level_per_eV_per_atom": 1.1, "unenhanced_sommerfeld_coefficient_mJ_per_K2_per_mol_of_atoms": 2.6, "density_g_per_cm3": 4.91, "volume_Å3_per_atom": 26.84, "magnetic_order": "none", "dimensions_of_bonding": 3, "is_polar": false, "nearest_neighbours_Å": {"La–Zn": 3.27, "Y–Mg": 3.27}, "neighbours": {"La": "4 Zn at 3.27 Å, 4 Mg at 3.27 Å and 6 Y at 3.77 Å", "Y": "4 Mg at 3.27 Å, 4 Zn at 3.27 Å and 6 La at 3.77 Å", "Mg": "4 Y at 3.27 Å and 4 La at 3.27 Å", "Zn": "4 La at 3.27 Å and 4 Y at 3.27 Å"}, "shortest_distances_of_other_pairs_Å": {"Mg–Zn": 3.77}, "lowest_mixture_of_other_formulas": [{"formula": "LaMg", "space_group": "Pm-3m", "share_of_atoms": 0.5, "formation_energy_eV_per_atom": -0.125, "structure_is_from": "the Materials Project"}, {"formula": "YZn", "space_group": "Pm-3m", "share_of_atoms": 0.5, "formation_energy_eV_per_atom": -0.385, "structure_is_from": "the Materials Project"}], "energy_above_that_mixture_meV_per_atom": 73}, "notes_on_the_results": {"notes": ["The formation energy is relative to double hcp La, hcp Y (ferromagnetic in r²SCAN, unlike the real metal; the moments lower that metal by about 40 meV per Y atom), hcp Mg and hcp Zn.", "No lower state came from starting with parallel or opposed spins."]}, "run_times": {"relaxation_and_ground_state": ["The learned potential PET-MAD, first guess at the structure, which DFT may not use (4 atoms): 13 s on 4 vCPUs (Intel Xeon).", "r²SCAN single point, 9 runs: from 5 s (4 atoms, 7×7×7 k-mesh, light settings) to 22 s (8 atoms, 256 k-points, spin-polarised, light settings) on 4 vCPUs (Intel Xeon), summing to 1.7 min.", "r²SCAN relaxation, 2 runs (4 atoms, 4 steps): 10 s (7×7×7 k-mesh) and 22 s (2,000 k-points) on 4 vCPUs (Intel Xeon).", "r²SCAN single point with band energies (4 atoms, 432 k-points, bands at 72 k-points): 10 s on 4 vCPUs (Intel Xeon).", "Together these used 10 vCPU-minutes."]}}